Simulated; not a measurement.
{"formula": "Ca2FeNb2O8", "space_group": "C2/c", "property": "band gap", "method": {"name": "HSE06, without phonons or spin–orbit coupling", "program": "dft", "known_error": "In our tests on 44 magnetic insulators of 3d metals, HSE06 missed the measured gap, mostly an edge of absorption, by 0.7 eV on average, and was usually too wide."}, "notes": ["The least direct gap is taken within one spin.", "HSE06's band edges were sought on its k-mesh, at points where the ground state's bands lie at or near their edges, and where its own levels pointed to a narrower gap. So a place that symmetry doesn't fix is usually taken from those bands, and is only rough.", "Excitations within a partly filled d shell can absorb light far below this gap.", "Coordinates of k are in the reciprocal axes of the conventional cell.", "The remaining notes are on the crystal's structure and ground state.", "r²SCAN+U can choose the wrong magnetic order, or give one to a crystal that really has none."], "caution": "The crystal's structure or ground state is in some doubt; see the notes after the results.", "structure": {"cell": {"a": 18.822, "b": 6.332, "c": 5.418, "beta": 91.99}, "sites": [["Ca", "8f", 0.2084, 0.1817, 0.2434], ["Fe", "4e", 0, 0.1428, 0.25], ["Nb", "8f", 0.1121, 0.3489, 0.751], ["O", "8f", 0.057, 0.1509, 0.5763], ["O", "8f", 0.0712, 0.377, 0.083], ["O", "8f", 0.1839, 0.4419, 0.504], ["O", "8f", 0.184, 0.1501, 0.8394]], "relaxed_in": "r²SCAN+U (U = 2.5 eV on Fe)", "starting_structure": "a calculated one from the Materials Project"}, "values": {"band_gap_eV": 2.84, "gap_type": "indirect", "valence_top_at": "Γ", "conduction_bottom_at": "near k = (0.14, 0, −0.36)", "least_direct_gap_eV": 2.9, "least_direct_gap_at": "near k = (0.14, 0, −0.3)", "sizes_of_the_largest_moments_within_atomic_spheres_μB": {"Fe": 3.43}}, "ground_state": {"method": "r²SCAN+U", "program": "dft", "energy_above_hull_meV_per_atom": 89, "band_gap_eV": 2.3, "magnetic_order": "ferromagnetic", "kind_of_order_is_decided_in_this_method": false}, "notes_on_the_results": {"notes": ["Both edges belong to the minority spin.", "The remaining notes are on the crystal's structure and ground state.", "The lowest calculated mixture of competing phases rests on the fitted energy of Fe, with which that metal's compounds are usually off by 0.1 eV for each of its atoms, and seldom by over 0.3. Alloys and other metal-rich compounds of Fe are left out in r²SCAN+U, and one of them might lower the mixture.", "The magnetic order is undecided, since the lowest states are too close to rank with confidence.", "The gap depends on the order: in r²SCAN+U and on the same k-points, another state, with opposed spins and no net moment, has a gap that is 0.08 eV wider."]}, "run_times": {"this_property": ["HSE06 single point with band energies (26 atoms, 24 k-points, bands at 4 k-points, spin-polarised): 98 s on 16 vCPUs (AMD EPYC)."]}}